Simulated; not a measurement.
{"formula": "RuSbTe", "space_group": "Pmn2_1", "property": "electric field gradients and quadrupole couplings", "method": {"name": "r²SCAN", "program": "dft", "known_error": "In our tests on 74 crystals, 83 quadrupole couplings of various elements lay typically 10% from the measured ones, and within 25% four times in five, though small ones can be far off."}, "notes": ["The gradients are for atoms at rest. Vzz is the tensor's principal value of largest size. A coupling is the size of eQVzz/h, for the isotope's tabulated quadrupole moment Q (Stone, IAEA, INDC(NDS)-0833, 2021).", "Spin–orbit coupling is left out, which can move the gradients at and beside Sb and Te. In our tests it moved some heavy elements' by next to nothing, and Bi's in Bi₂Se₃ by over half."], "caution": "Some of these results are doubtful; see the notes after them.", "values": {"sites": {"Ru": {"Vzz_1e21_V_per_m2": 7.74, "asymmetry": 0.62, "isotope": "101Ru", "quadrupole_coupling_size_MHz": 86.1, "highest_NQR_line_MHz": 24.3}, "Sb": {"Vzz_1e21_V_per_m2": -29.0, "asymmetry": 0.77, "Vzz_axis": "at 12° to its shortest bond (to Ru)", "isotope": "121Sb", "quadrupole_coupling_size_MHz": 381, "highest_NQR_line_MHz": 105}, "Te": {"Vzz_1e21_V_per_m2": -11.7, "asymmetry": 0.22}}}, "structure": {"cell": {"a": 3.675, "b": 6.573, "c": 5.613}, "sites": [["Ru", "2a", 0, 0.2466, 0], ["Sb", "2a", 0, 0.6041, 0.2054], ["Te", "2a", 0, 0.883, 0.802]], "relaxed_in": "r²SCAN", "starting_structure": "a calculated one from the Open Quantum Materials Database"}, "ground_state": {"method": "r²SCAN", "program": "dft", "energy_above_hull_meV_per_atom": 92, "magnetic_order": "none"}, "notes_on_the_results": {"notes": ["By Löwdin's projections, Sb's p orbital along the axis of Vzz holds 1.21 electrons, and the two across it 0.99 each on average. These counts move charge from anions to cations, so they compare only between sites with like neighbours, and to about 0.03 electron. In our tests such counts followed large changes of a gradient, but not always those of about 10%.", "At Ru and Te, a coarser mesh of k-points may change the gradient by up to a quarter, or by 0.04 × 10²¹ V/m² where it is small.", "The remaining notes are on the crystal's structure and ground state.", "The crystal lies 92 meV per atom above another structure of this formula, one from our own calculations in space group P2_1/c.", "Another structure of this formula, one from the Materials Project in space group P2_1/c, lies 74 meV per atom below the crystal."]}, "run_times": {"this_property": ["r²SCAN single point with electric field gradients (6 atoms, 2,880 k-points): 52 s on 16 vCPUs (Intel Xeon).", "r²SCAN single point with electric field gradients (6 atoms, 1,344 k-points): 74 s on 4 vCPUs (Intel Xeon).", "r²SCAN single point (6 atoms, 660 k-points): 68 s on 4 vCPUs (Intel Xeon).", "Together these used 23 vCPU-minutes."]}}